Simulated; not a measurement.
{"formula": "BaMg3Zn", "space_group": "P2_1/m", "property": "optical response and colour of a metal", "method": {"name": "r²SCAN", "program": "dft", "known_error": "In our tests on 21 metals, its reflectance near 633 nm missed the measured one by 4 percentage points in the median, but by 19 to 28 in copper, TiN and AuAl₂, and in an earlier test by 38 in VN."}, "notes": ["The spectrum is that of independent particles, without local fields or spin–orbit coupling. The free electrons' damping isn't calculated, but taken as 0.1 eV. The transitions between bands are smeared by 0.1 eV, and their lifetimes, which would smooth peaks and dips, are left out.", "A reflectance is a flat surface's at normal incidence, and the colour is that of its mirror reflection in daylight. They and ε are means over polarisations. The film is free-standing and has that mean ε, and the sunlight is AM1.5G. The sphere is far smaller than the wavelength, and a value for a range is a mean over photon energy.", "The lowest plasmon is taken as the first energy at which ε₁ rises through zero with an ε₂ under 2, or under 5 if that zero is sharp. The strongest peak of energy loss can lie far higher. Over 8 eV ε₁ often grazes zero, so the plasmon can be many eV wide, and another zero could have counted. Its energy hasn't been tested against measurement."], "structure": {"cell": {"a": 5.916, "b": 7.422, "c": 6.598, "beta": 103.06}, "sites": [["Ba", "2e", 0.1919, 0.25, 0.2207], ["Mg", "2e", 0.8009, 0.25, 0.6212], ["Mg", "4f", 0.3098, 0.0363, 0.7345], ["Zn", "2e", 0.6459, 0.25, 0.9756]], "relaxed_in": "r²SCAN", "starting_structure": "a calculated one from the Alexandria database"}, "values": {"unscreened_plasma_energy_of_free_electrons_eV": 3.7, "least_unscreened_plasma_energy_over_polarisations_eV": 3.56, "polarisation_of_plasmon_and_onset": "none, as they are those of the mean ε", "lowest_plasmon_eV": 9.74, "interband_onset_eV": null, "reflectance_percent": {"450 nm": 66, "550 nm": 68, "633 nm": 69, "650 nm": 68}, "permittivity_at_633_nm": {"ε1": -13, "ε2": 17}, "interband_ε2": {"0.5 eV": 73, "0.75 eV": 51, "1 eV": 39, "1.25 eV": 33, "1.5 eV": 26, "2 eV": 16, "3 eV": 7.2, "5 eV": 1.9}, "plasmonic_quality_−ε1/ε2_at_633_nm": 0.74, "colour_CIELAB": {"L*": 86, "a*": 0, "b*": 2, "C*": 2}, "sunlight_absorbed_by_an_opaque_piece_percent": 31, "daylight_through_a_10_nm_film_percent": 28, "width_of_hyperbolic_range_eV": 0.0, "absorption_of_a_small_sphere_in_water_um2_per_um3": {"400 to 700 nm": 20, "700 to 1350 nm": 4.4}, "mean_interband_ε2_from_800_to_2500_nm": 42}, "ground_state": {"method": "r²SCAN", "program": "dft", "energy_above_hull_meV_per_atom": 62, "magnetic_order": "none"}, "notes_on_the_results": {"notes": ["The free electrons' plasma energy is 3.70 eV (3.8 along b, 3.7 at 37° from c and 3.6 at 50° from a). With the transitions between bands, the lowest plasmon lies at 9.74 eV, where the mean ε₁ rises through zero and ε₂, with the free electrons' part, is 0.26.", "The mean ε₂ of the transitions between bands is already over 1 at 0.3 eV, the lowest energy that is looked at, so no onset is given. A clear window, in which it stays under 1 just above the plasmon, is looked for only where the plasmon lies under 5 eV.", "At 633 nm, depending on the polarisation, the reflectance runs from 67 to 70%, a contrast of 3 points.", "The absorption of a small sphere of it in water has no strong, clear peak between 0.5 and 5 eV, but rises to 246 μm² per μm³ by 5 eV. The sphere's plasmon needs ε₁ near −3.5 and a small ε₂."]}, "run_times": {"this_property": ["r²SCAN single point with independent-particle optics (10 atoms, 224 k-points, 141 bands, k·p interpolation between the k-points): 48 s on 16 vCPUs (AMD EPYC)."]}}